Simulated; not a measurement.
{"formula": "TlCrMo2O8", "space_group": "Pnma", "property": "magnetic ground state among collinear orders", "method": {"name": "r²SCAN+U (U = 1 eV on Cr and 2.7 eV on Mo)", "program": "dft", "known_error": "On oxides and halides with a U in our tests, it told rightly whether a magnet has a net moment or is an antiferromagnet in 158 of 184, missed measured ordered moments by 0.3 μB on average, and gave an order to 10 of 11 that really have none. Its competing phases and elements may have used any of our builds. Put on one zero, their energies agreed within 0.13 meV per atom in nine of ten, but about one magnetic run in fifty ended in another state."}, "notes": ["The moments are spins alone, and a site's is that within a sphere whose radius is about 0.4 of its atom's shortest bond.", "The values with spin–orbit coupling rest on a further run, with no atom moved and the spins started along c. All the others leave it out.", "In our tests on oxides, the gap in r²SCAN with a U missed measured ones by 0.5 eV on average, and was about as often too wide as too narrow."], "caution": "Some of these results are doubtful; see the notes after them.", "values": {"magnetic_order": "antiferromagnetic", "kind_of_order_is_decided_in_this_method": true, "net_moment_μB_per_formula_unit": 0.0, "site_moments_μB": {"Cr": [2.36, -2.36]}, "with_spin_orbit": {"sizes_of_spin_moments_μB": {"Cr": 2.36}}, "without_it_on_the_same_k_points": {"sizes_of_spin_moments_μB": {"Cr": 2.36}}, "list_of_orders": [{"order": "the ground state's order (spins opposed in half of the Cr–Cr pairs at 5.62 Å, all at 5.65 Å and half at 6.46 Å)", "energy_meV_per_magnetic_atom": -5.0}, {"order": "spins opposed in all of the Cr–Cr pairs at 5.62 Å, none at 5.65 Å and all at 6.46 Å", "energy_meV_per_magnetic_atom": -3.7}, {"order": "spins opposed in none of the Cr–Cr pairs at 5.62 Å, none at 5.65 Å and all at 6.46 Å", "energy_meV_per_magnetic_atom": -3.7}, {"order": "spins opposed in all of the Cr–Cr pairs at 5.62 Å, none at 5.65 Å and half at 6.46 Å", "energy_meV_per_magnetic_atom": -1.9}, {"order": "parallel spins", "energy_meV_per_magnetic_atom": 0}]}, "structure": {"cell": {"a": 14.824, "b": 5.65, "c": 8.895}, "sites": [["Tl", "4c", 0.1163, 0.25, 0.0686], ["Cr", "4c", 0.3757, 0.25, 0.1776], ["Mo", "4c", 0.2199, 0.25, 0.4909], ["Mo", "4c", 0.4738, 0.25, 0.7967], ["O", "4c", 0.1293, 0.25, 0.3702], ["O", "4c", 0.3184, 0.25, 0.3771], ["O", "4c", 0.3818, 0.25, 0.6763], ["O", "4c", 0.4378, 0.25, 0.9854], ["O", "8d", 0.0407, 0.5032, 0.7483], ["O", "8d", 0.2115, 0.5123, 0.6034]], "relaxed_in": "r²SCAN+U (U = 1 eV on Cr and 2.7 eV on Mo)", "starting_structure": "a calculated one from the Materials Project"}, "ground_state": {"method": "r²SCAN+U", "program": "dft", "energy_above_hull_meV_per_atom": 0}, "notes_on_the_results": {"notes": ["By their coarse meshes of k-points, the list's energies can be several meV off.", "Spins are opposed in half of the Cr–Cr pairs at 5.62 Å and in all at 5.65 Å. The spins form (010) layers 2.8 Å apart, two up and two down.", "This is the lowest state found from nine collinear starts. The list's distances and energies, per Cr, are from rougher runs with fewer k-points, on the structure relaxed from parallel spins. With the two compared states relaxed and with the full k-points, this state lies 5.1 meV per Cr below parallel spins. The list leaves out further states, from −1.9 up."]}}